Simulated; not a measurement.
{"property": "capture of carriers at a defect's level", "host": "α-Al₂O₃", "formula": "Al2O3", "space_group": "R-3c", "defect": "Y on a site of Al next to a vacancy of O", "symbol": "Y_Al–v_O", "level": "(+3/+2)", "series": ["Capture at the levels of Y_Al–v_O in α-Al₂O₃", "Capture at the (+3/+2) level of Y_Al in α-Al₂O₃, alone and with a neighbouring defect", "Capture at the (+3/+2) level of v_O in α-Al₂O₃, alone and with a neighbouring defect"], "method": "Every value is calculated by DFT, and not measured, in our plane-wave PAW DFT code. Each is under its method's name: the screened hybrid HSE06; DD-r²SCAN, which is r²SCAN with a share of 1/ε∞ = 0.322 of unscreened exact exchange; the middle-range hybrid HISS; or plain r²SCAN, whose gap is too narrow. The cell has 190 sites, on r²SCAN's lattice, with one mean-value k-point and smooth cutoffs centred on 510 eV (HSE06 and HISS) and 540 eV (DD-r²SCAN and r²SCAN). Each charge's start came from a search of many sites, shapes and spins in r²SCAN and HSE06, on an earlier build. HSE06 relaxed those starts. To find two states that a downhill path joins, one charge's structure is then given the other charge and relaxed. Each method relaxed both states at those spins, and followed each along the line through the minima, with closed shells kept unpolarised. Lower electronic states were searched for at both minima's structures, and not at the other points. The points take a looser SCF tolerance than the default, which moved a test's energy by under 0.2 meV. Where the carrier leaves its orbital on the defect, the difference of the two curves is extended as a straight line. Levels have Kumagai and Oba's correction (Phys. Rev. B 89, 195205), and count from that method's own band edges. The ions beyond the cell are added, as a second vibration that a point charge displaces, to the relaxation energies, Huang–Rhys factors, light, barriers and cross-sections. Cross-sections follow Alkauskas, Yan and Van de Walle (Phys. Rev. B 90, 075202), on each method's anharmonic curves. All take HSE06's electron–phonon coupling with the bands within 26 meV of the edge, uncorrected for the cell's charge, and a point charge's Sommerfeld factor at HSE06's harmonic mean mass. That analysis is by our own code. There is no spin–orbit coupling, dispersion term, vibrational entropy or narrowing of the gap by vibrations.", "lab_check": {"result": "This kind missed most of the marks that were set before it was compared with measurements. Only its levels passed. The figures are HSE06's, mostly for Si, Ge and GaN, and no gate oxide or silicon nitride was checked.", "levels": "Passed in HSE06 and DD-r²SCAN, and missed in the other two. 55 of 57 were found, and missed by 0.13 eV on average (10% of the gap), and by up to 0.67. DD-r²SCAN's missed by 0.13, HISS's by 0.18 and r²SCAN's by 0.28. Differences within a host missed by 0.14 eV, which is 90% of their mean size, though those over 0.2 eV had the right sign in 93% of pairs. The only three in oxides (Ga₂O₃ and ZnO) were all about 0.4 eV too shallow (34 to 71% of their depth). HSE06's gaps of GaN and AlN are 8% too narrow, and the other hybrids' 5 to 16% too wide. Oxides' gaps may be further off.", "relaxation_energies": "Missed. 20 were too large by 0.17 eV on average (53% of the measured mean), as an offset and not a factor, and the other hybrids' were larger still. In GaN about 0.07 eV of that comes from how the measured ones are defined. Changes within a host were good to 28%, and those over 0.1 eV had the right sign in 96% of pairs. Ten phonon energies were 37% too low, largely as they leave out the ions beyond the cell.", "light": "Missed. All 16 energies were too low, by 0.45 eV on average (17%; DD-r²SCAN's missed by 12% and HISS's by 11%) and by up to 1.3 in ZnO, though changes over 0.2 eV within a host all had the right sign. Ten widths in GaN were within 11% on average, but their order was unreliable.", "cross_sections": "Missed badly. 30 of 44 got a value. The 16 that release under three times their relaxation energy were off by a median factor of 10, and by up to 10⁵. The other 14 were off by a median factor of about 6,000, and by up to 10¹⁰ or more, nearly all too low, as were all 7 at attractive centres.", "barriers": "Missed. The cross-sections' own had a value for only 11, which missed by 0.02 eV on average, or as much as their size. Of the 16 classical barriers on the curves, 8 were under 0.1 eV, and the rest were 0.12 to 2.3 eV. So a high barrier or a small cross-section here doesn't show that the real capture is slow."}, "known_error": "A random sample, of 69 levels of 25 defects, was repeated in HSE06 in a cell about twice as large, at one k-point. In gaps over 2 eV the levels moved by 0.3% of the gap on average, the relaxation energies by 1.5% of their mean and the barriers by 5% of theirs. In narrower gaps those were 1.3%, 7% and 27%, the last mostly in a few cases. Cross-sections typically moved under twofold, but at worst by over 10⁵ (in Ge). By the later, fuller set of those repeats, about one in nine distances between the minima, and one in seven Huang–Rhys factors, moved by 10% or more. Searching 26 crossings in all coordinates changed their barriers by about 20% of their mean, and lowered 5 by over 0.1 eV. In a small cell, VASP's HSE06 repeated 172 sums of the two relaxation energies to 0.3% of their mean in the wider gaps, and to 0.5% in the narrower. In one more it ended in another electronic state, and was 55% higher. A barrier that rests on an extended curve is rough. Searching 61 defects again, with three times the random moves, found a lower state at 7 of their 183 stable charges (4%).", "definitions": "Q is the mass-weighted distance along the straight line from the higher charge's minimum (x = 0) to the lower's (x = 1). A charge's relaxation energy is its energy at the other's structure above its own minimum. Its phonon energy is from the cell's curvature along Q about that minimum, and its Huang–Rhys factor counts the phonons in its relaxation. A barrier on the curves is the least classical energy at which the two states meet, with the carrier at its band's edge. Tunnelling or a crossing off the line can make a real activation energy far lower, and a repulsive centre's field adds to it. Marcus's is (released − λ)²/4λ, for the mean relaxation energy λ, where the two are within twofold. A capture is inverted if it releases more than the final charge's relaxation energy. Light's energies are vertical ones, between the level and that band's edge. They're given where they lie in the gap and both charges keep the carrier on the defect, and don't show that it glows. A width is at half height, for a Gaussian. It takes one vibration along the line for all those in the cell, and so is narrower than they would give wherever soft and stiff ones both take part. A cross-section is for direct capture by many phonons alone, into one final structure, and is the coefficient over √(3kT/m), with the density-of-states mass. It leaves out capture through excited or hydrogen-like states, other vibrations, Auger capture and light, so a real one can be far larger. The carrier is taken to be in its band, though many oxides trap holes by themselves. A host's atom between the sites, with an empty site beside it, has sometimes just swung aside by about 1 Å, with its bonds whole. A small v is a vacancy.", "notes_with_values_in_HSE06_unless_they_name_another_method": ["Some of these results are doubtful; see the notes after them."], "band_gap_eV": {"HSE06": 8.11, "DD-r²SCAN": 10.15, "HISS": 9.45, "r²SCAN": 7.15}, "level_above_valence_band_eV": {"HSE06": 0.26, "DD-r²SCAN": 1.35, "HISS": 0.79, "r²SCAN": -0.38}, "distance_between_the_minima_u½Å": {"HSE06": 1.63, "DD-r²SCAN": 1.77, "HISS": 1.77, "r²SCAN": 1.4}, "longest_move_of_an_atom_Å": {"HSE06": 0.15, "DD-r²SCAN": 0.18, "HISS": 0.18, "r²SCAN": 0.12}, "part_of_each_relaxation_energy_from_ions_beyond_the_cell_eV": 0.39, "states": [{"charge": 3, "net_spin_μB": 1, "structure_in_HSE06": "One Al lies between the sites, with 6 O at 1.78 to 2.05 Å. One Y lies 0.51 Å from a 6-fold site of Al, with 9 O at 2.08 to 3.07 Å. A 6-fold site of Al is empty, 1.58 Å from the Al and 2.48 Å from the Y. A 4-fold site of O is empty, 3.26 Å from the Al and 1.37 Å from the Y. The two empty sites are 1.97 Å apart. Those two atoms are 3.36 Å apart.", "relaxation_is_a_rough_one_from_an_extended_curve_in": "HSE06 and r²SCAN", "relaxation_energy_eV": {"HSE06": 1.29, "DD-r²SCAN": 1.6, "HISS": 1.59, "r²SCAN": 1.09}, "phonon_energy_meV": {"HSE06": 55, "DD-r²SCAN": 57, "HISS": 57, "r²SCAN": 49}, "Huang_Rhys_factor": {"HSE06": 20.0, "DD-r²SCAN": 25.0, "HISS": 25.0, "r²SCAN": 18.0}}, {"charge": 2, "net_spin_μB": 0, "structure_in_HSE06": "One Al lies between the sites, with 6 O at 1.78 to 2.07 Å. One Y lies 0.53 Å from a 6-fold site of Al, with 8 O at 2.07 to 3.04 Å. A 6-fold site of Al is empty, 1.57 Å from the Al and 2.47 Å from the Y. A 4-fold site of O is empty, 3.26 Å from the Al and 1.36 Å from the Y. The two empty sites are 1.97 Å apart. Those two atoms are 3.36 Å apart.", "relaxation_energy_eV": {"HSE06": 1.56, "DD-r²SCAN": 1.74, "HISS": 1.75, "r²SCAN": 1.29}, "phonon_energy_meV": {"HSE06": 63, "DD-r²SCAN": 63, "HISS": 63, "r²SCAN": 63}, "Huang_Rhys_factor": {"HSE06": 22.0, "DD-r²SCAN": 25.0, "HISS": 25.0, "r²SCAN": 18.0}}], "electron_capture": {"reaction": "Y_Al–v_O(+3) + e⁻ → Y_Al–v_O(+2)", "centre": "attractive", "energy_released_eV": {"HSE06": 7.85, "DD-r²SCAN": 8.8, "HISS": 8.65, "r²SCAN": 7.53}, "barrier_on_the_curves_eV": {"HSE06": "over 2.5", "DD-r²SCAN": "over 2.5", "HISS": "over 2.5", "r²SCAN": "over 2.5"}, "Marcus's_barrier_eV": {"HSE06": "over 2.5", "DD-r²SCAN": "over 2.5", "HISS": "over 2.5", "r²SCAN": "over 2.5"}, "emitted_light_eV": {"HSE06": 6.29, "DD-r²SCAN": 7.06, "HISS": 6.9, "r²SCAN": 6.25}, "its_width_at_0_K_eV": {"HSE06": 0.8, "DD-r²SCAN": 0.82, "HISS": 0.82, "r²SCAN": 0.78}, "doubts_on_the_cross_section": "In HSE06 the capture releases over three times its relaxation energy, where one vibration gives far too little, and other routes usually take over. An attractive centre often captures much faster through its hydrogen-like states.", "direct_multiphonon_cross_section_at_300_K_cm²": {"HSE06": "under 1e-24", "DD-r²SCAN": "under 1e-24", "HISS": "under 1e-24", "r²SCAN": "under 1e-24"}, "in_HSE06": {"coupling_eV_per_u½Å": 0.0088, "coupling_taken_at": "Y_Al–v_O(+3)", "Sommerfeld_factor_at_300_K": 30.0}}, "hole_capture": {"reaction": "Y_Al–v_O(+2) + h⁺ → Y_Al–v_O(+3)", "centre": "repulsive", "energy_released_eV": {"HSE06": 0.26, "DD-r²SCAN": 1.35, "HISS": 0.79, "r²SCAN": -0.38}, "barrier_rests_on_an_extended_curve_in": "r²SCAN", "barrier_on_the_curves_eV": {"DD-r²SCAN": 0.01}, "Marcus's_barrier_eV": {"HSE06": 0.24, "DD-r²SCAN": 0.02, "HISS": 0.12, "r²SCAN": 0.52}, "absorbed_light_that_frees_the_carrier_eV": {"HSE06": 1.82, "DD-r²SCAN": 3.09, "HISS": 2.55, "r²SCAN": 0.9}, "doubts_on_the_cross_section": "A point charge overstates the repulsion of so heavy or weakly screened a carrier.", "direct_multiphonon_cross_section_at_300_K_cm²": {"HSE06": 6.4e-24, "DD-r²SCAN": 1.1e-20, "HISS": 5e-22, "r²SCAN": "under 1e-24"}, "its_range_among_the_hybrids_in_decades": 3.2, "in_HSE06": {"coupling_eV_per_u½Å": 0.02, "coupling_taken_at": "Y_Al–v_O(+3)", "Sommerfeld_factor_at_300_K": 5.9e-06, "coefficient_at_300_K_cm³_per_s": 5.1e-17, "cross_section_cm²": {"150 K": "under 1e-24", "450 K": 1.7e-22}, "its_activation_energy_near_300_K_eV": 0.22}}, "agreement_between_methods": {"the_level_lies": {"in the gap's lower half": "HSE06, DD-r²SCAN and HISS", "outside the gap": "r²SCAN"}, "the_lower_barrier_on_the_curves_is": {"the hole's": "HSE06, DD-r²SCAN, HISS and r²SCAN"}, "the_electron's_capture_is": {"inverted": "HSE06, DD-r²SCAN, HISS and r²SCAN"}, "the_hole's_capture_is": {"not inverted": "HSE06, DD-r²SCAN, HISS and r²SCAN"}, "range_of_λ_among_the_hybrids_as_percent_of_its_mean": 16}, "atoms_in_HSE06": {"orbital_that_takes_the_carrier": "By Löwdin's projections at x = 0.5 and one k-point, which can make like atoms differ, it has 66% on O10 (mostly p) and 12% on O13 (mostly p), and 4% on the half of the atoms that is furthest from the defect.", "bonds_and_near_distances_that_change_most_Å_from_+3_to_+2": ["O10–Al3 1.988 → 1.832", "Al4–O12 1.934 → 2.078", "O10–Al4 1.928 → 1.790", "Al1–Al3 4.404 → 4.280", "Al5–O14 1.868 → 1.962", "O11–Y1 2.936 → 2.852", "Al6–O13 2.045 → 1.962", "Al3–Y1 3.216 → 3.159", "Al2–Al3 3.222 → 3.185"], "shortest_distances_between_a_vacancy's_neighbours_Å": ["Al–Y 3.17 → 3.18 (3.22 in the perfect crystal)", "Al–Y 3.22 → 3.16 (3.50 in the perfect crystal)", "Al–Al 3.22 → 3.18 (2.79 in the perfect crystal)", "Al–Y 3.36 → 3.36 (2.79 in the perfect crystal)", "Al–Al 4.40 → 4.28 (2.65 in the perfect crystal)", "Al–Al 4.95 → 4.95 (3.50 in the perfect crystal)"], "columns": "atom | place at x = 0, in Å from the defect's middle | move to x = 1, in Å | moments at x = 0 and 1, in μB | Bader charges likewise", "nearest_atoms": ["Al1 | -0.20 -0.93 1.71 | 0.00 -0.01 -0.01 | 0.00 0.00 | 2.58 2.58", "Y1 | -0.12 1.45 -0.66 | -0.01 -0.02 -0.01 | 0.00 0.00 | 2.23 2.23", "O1 | -0.98 0.55 1.11 | 0.00 0.00 0.01 | 0.00 0.00 | -1.67 -1.67", "O2 | -1.10 -2.31 1.00 | -0.03 0.00 0.03 | 0.01 0.00 | -1.72 -1.73", "O3 | 1.44 -0.94 0.94 | 0.01 0.01 0.03 | 0.01 0.00 | -1.72 -1.73", "O4 | -1.52 -0.79 -1.29 | -0.08 0.02 0.02 | 0.03 0.00 | -1.67 -1.69", "O5 | 0.51 -2.23 3.02 | 0.00 0.00 0.00 | 0.00 0.00 | -1.74 -1.74", "O6 | -1.73 -0.85 3.08 | -0.01 0.01 0.01 | 0.00 0.00 | -1.73 -1.73", "O7 | 0.63 0.38 3.06 | 0.00 0.01 0.01 | 0.00 0.00 | -1.73 -1.73", "O8 | -2.04 1.98 -1.23 | -0.01 0.01 0.01 | 0.00 0.00 | -1.63 -1.63", "O9 | 0.79 3.33 -1.21 | 0.00 -0.01 0.00 | 0.00 0.00 | -1.65 -1.65", "O10 | 0.60 -2.22 -1.39 | -0.04 0.06 0.04 | 0.74 0.00 | -1.05 -1.70", "Al2 | 2.48 0.48 -2.21 | 0.00 0.00 -0.01 | 0.00 0.00 | 2.55 2.55", "Al3 | -0.33 -1.03 -2.69 | 0.05 -0.05 0.12 | 0.01 0.00 | 2.57 2.57", "O11 | -1.04 0.53 -3.29 | 0.04 -0.01 0.06 | 0.00 0.00 | -1.72 -1.71", "Al4 | 2.19 -2.25 -0.31 | -0.12 0.02 -0.09 | 0.01 0.00 | 2.59 2.59", "Al5 | -0.25 -3.79 -2.08 | 0.06 0.10 0.04 | 0.01 0.00 | 2.59 2.59", "O12 | 3.63 -2.25 0.98 | 0.00 -0.01 -0.01 | 0.00 0.00 | -1.72 -1.72", "O13 | 1.24 -3.62 -3.32 | 0.01 -0.05 -0.07 | 0.11 0.00 | -1.64 -1.72", "O14 | -0.96 -4.94 -3.37 | 0.02 0.01 0.01 | 0.00 0.00 | -1.72 -1.72", "Al6 | -0.25 -3.67 -4.72 | 0.03 -0.01 0.03 | 0.00 0.00 | 2.59 2.59"]}, "curves_in_HSE06": {"columns": "x | Q in u½Å | the cell's energy in eV above its own minimum, of Y_Al–v_O(+3) | of Y_Al–v_O(+2). Brackets mark a point that the curve leaves out, as one charge's electrons are changing their state there or before it, and a dash one that wasn't obtained.", "points": ["-1.61 | -2.62 | 2.605 | 7.295", "-1.19 | -1.93 | 1.403 | 5.210", "-0.78 | -1.27 | 0.603 | 3.520", "-0.38 | -0.62 | 0.144 | 2.169", "0.00 | 0.00 | 0.000 | 1.161", "0.25 | 0.41 | 0.060 | 0.663", "0.50 | 0.81 | 0.236 | 0.300", "0.75 | 1.22 | 0.510 | 0.076", "1.00 | 1.63 | (0.815) | 0.000", "1.34 | 2.18 | (1.092) | 0.148", "1.68 | 2.74 | – | 0.611", "2.02 | 3.29 | – | 1.413", "2.36 | 3.85 | – | 2.617"]}, "host_crystal": {"primitive_cell_Å": ["-4.7596 0.0000 0.0000", "2.3798 -4.1219 0.0000", "-2.3798 1.3740 4.3321"], "supercell_matrix": [[-2, -3, -1], [0, 2, -1], [3, 0, -1]], "nearest_image_Å": 12.7, "means_over_directions_in_r²SCAN": {"optical_permittivity": 3.1, "static_permittivity": 10.1, "mean_longitudinal_optical_phonon_meV": 108}, "masses_of_one_band_and_valley_in_HSE06": {"electron": {"density_of_states": 0.38, "harmonic_mean": 0.38}, "hole": {"density_of_states": 2.1, "harmonic_mean": 0.9}}}, "notes_on_the_results": {"notes_with_values_in_HSE06_unless_they_name_another_method": ["In r²SCAN the level lies outside the gap, so one of the two charges would give up its carrier to a band."]}, "run_times": ["HSE06 relaxation and search for lower electronic states in our DFT code, 3 runs (189 atoms): 18 to 25 s each on one H100.", "HSE06 in our DFT code: both charges' relaxations, the points of both curves, and the searches for lower electronic states (189 atoms): 141 s on one H100.", "HSE06 relaxation of the perfect supercell, and band edges in the primitive cell, in our DFT code (190 atoms): 22 s on one H200.", "HSE06 electron–phonon couplings with the band edges in our DFT code (189 atoms): 106 s on one H100.", "DD-r²SCAN in our DFT code: both charges' relaxations, the points of both curves, and the searches for lower electronic states (189 atoms): 184 s on one H100.", "DD-r²SCAN relaxation of the perfect supercell, and band edges in the primitive cell, in our DFT code (190 atoms): 14 s on one H200.", "HISS in our DFT code: both charges' relaxations, the points of both curves, and the searches for lower electronic states (189 atoms): 178 s on one H100.", "HISS relaxation of the perfect supercell, and band edges in the primitive cell, in our DFT code (190 atoms): 28 s on one H200.", "r²SCAN in our DFT code: both charges' relaxations, the points of both curves, and the searches for lower electronic states (189 atoms): 649 s on 32 vCPUs (AMD EPYC 9755).", "r²SCAN relaxation of the perfect supercell, and band edges in the primitive cell, in our DFT code (190 atoms): 12 s on 32 vCPUs (AMD EPYC)."]}